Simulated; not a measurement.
{"formula": "CaYAuS3", "space_group": "Cmcm", "property": "band gap", "method": {"name": "HSE06, without phonons or spin–orbit coupling, but for the values that name the coupling", "program": "dft", "known_error": "In our tests on 150 semiconductors to which it gave 1 to 4 eV, HSE06 missed the measured gap by 0.3 eV on average, and was up to about 1 eV too narrow in ionic ones."}, "notes": ["The change that spin–orbit coupling makes to the gap is from HSE06 made self-consistent with it."], "structure": {"cell": {"a": 3.908, "b": 12.927, "c": 10.347}, "sites": [["Ca", "4c", 0, 0.2416, 0.25], ["Y", "4a", 0, 0, 0], ["Au", "4c", 0, 0.5287, 0.25], ["S", "4c", 0, 0.9011, 0.25], ["S", "8f", 0, 0.3561, 0.5616]], "relaxed_in": "r²SCAN", "starting_structure": "a calculated one from the Open Quantum Materials Database"}, "values": {"band_gap_eV": 2.44, "gap_type": "direct", "valence_top_at": "Γ", "conduction_bottom_at": "Γ", "least_direct_gap_eV": 2.44, "band_gap_with_spin_orbit_eV": 2.4, "least_direct_gap_with_spin_orbit_eV": 2.4}, "ground_state": {"method": "r²SCAN", "program": "dft", "energy_above_hull_meV_per_atom": 138, "band_gap_eV": 1.9, "band_gap_with_spin_orbit_eV": 1.86, "magnetic_order": "none"}, "run_times": {"this_property": ["HSE06 single point with band energies (12 atoms, 48 k-points, bands at 1 k-point): 18 s on 16 vCPUs (AMD EPYC).", "HSE06 single point (12 atoms, 20 k-points): 11 s on 16 vCPUs (AMD EPYC).", "HSE06+SOC single point (12 atoms, 20 k-points): 57 s on 16 vCPUs (AMD EPYC).", "Together these used 23 vCPU-minutes."]}}